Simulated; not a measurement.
{"formula": "CrP4", "space_group": "C2/c", "property": "sound speeds, the Debye temperature, and rough estimates of the thermal conductivity", "method": {"name": "Christoffel's equation for sound, starting from the crystal as relaxed in LDA", "program": "dft", "run_in": "LDA", "by_quantity": ["Debye temperature, longitudinal speed of sound, transverse speed of sound: LDA, from the elastic constants"], "in_general": "The elastic constants, from strained cells in the ground state's own method, give the speeds and the Debye temperature. Cahill's model gives the conductivity of a glass, and Slack's formula a rough one for the crystal, with no scattering calculated and the anharmonicity guessed from Poisson's ratio. In our test on 51 measured crystals, with r²SCAN's elastic constants, Slack's was typically off by a factor of 2.6, either way. The ground state's own program gives the stresses. Our own scripts fit the elastic constants to them, and apply the published formulas."}, "values": {"longitudinal_sound_speed_of_a_polycrystal_in_km/s": 8.49, "shear_sound_speed_of_a_polycrystal_in_km/s": 5.25, "Debye_mean_of_the_sound_speeds_in_km/s": 5.7, "highest_sound_speed_in_any_direction_in_km/s": 9.85, "lowest_sound_speed_in_any_direction_in_km/s": 4.28, "acoustic_impedance_of_a_polycrystal_in_MRayl": 34.9, "Debye_temperature_from_the_elastic_constants_in_K": 701, "least_lattice_thermal_conductivity_at_300_K_by_Cahill's_model_in_W/(m_K)": 1.35, "lattice_thermal_conductivity_at_300_K_by_Slack's_formula_in_W/(m_K)": null}, "structure": {"cell": {"a": 5.118, "b": 10.579, "c": 5.585, "beta": 110.08}, "sites": [["Cr", "4e", 0, 0.0585, 0.25], ["P", "8f", 0.2274, 0.2842, 0.8078], ["P", "8f", 0.2288, 0.4096, 0.3257]], "relaxed_in": "LDA", "starting_structure": "a calculated one from the Materials Project"}, "notes_on_the_results": {"notes": ["Sound, from the elastic constants by the DFT code's LDA: in a polycrystal 8.49 km/s lengthwise and 5.25 in shear, from a bulk modulus of 146 GPa, a shear modulus of 113 GPa and a density of 4.11 g/cm³. Its acoustic impedance is 34.9 MRayl.", "The three waves' speeds in km/s are 9.26, 6.50 and 4.67 along a; 8.95, 6.51 and 4.28 along b; 7.71, 5.08 and 4.64 along c. Over all directions they range from 4.28 to 9.85.", "Debye temperature: 701 K, from a mean speed of 5.70 km/s, which is over the single crystal's directions and weights the slowest waves most.", "Cahill's model gives 1.35 W/(m K) at 300 K for the conductivity that its lattice would have as a glass, which is roughly the least that it could have.", "In LDA it is a metal, whose electrons carry and scatter heat, so Slack's estimate is left out."]}, "run_times": {"this_calculation": ["LDA relaxation in a fixed cell for the elastic constants, 8 runs (10 atoms, 2,028 k-points): from 32 s (4 steps) to 2.0 min (6 steps) on 16 vCPUs, summing to 9.3 min."]}}